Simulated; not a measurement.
{"formula": "MnGa2Se2S2", "space_group": "P1", "property": "relaxed structure and formation energy", "method": {"name": "r²SCAN", "program": "dft", "known_error": "On compounds other than oxides and halides in our tests, it missed measured formation enthalpies by 0.06 eV per atom and volumes by 1.6% on average. Its competing phases and elements may have used one too. Put on one zero, their energies agreed within 0.13 meV per atom in nine of ten, but about one magnetic run in fifty ended in another state."}, "notes": ["A learned potential took the relaxation's first steps, and DFT finished it. No distortion of lower symmetry was looked for, except any that an order of spins or orbitals brings, so the crystal may be unstable against one.", "The hull is built from a list of measured and predicted phases of these elements, in the same method. Most of those were relaxed by a learned potential and then loosely by DFT, which in a few left the potential's cell as it was.", "In our tests the cohesive energies of 22 transition metals missed by 0.4 eV per atom on average, and a compound carries its elements' errors in proportion.", "A label such as Ga1 counts that element's sites, in the structure's order.", "Its gap is called direct or indirect in the zone of the magnetic cell, which is twice as large as the crystal's primitive cell and folds its bands.", "r²SCAN can choose the wrong magnetic order, or give one to a crystal that really has none."], "caution": "Some of these results are doubtful; see the notes after them.", "structure": {"cell": {"a": 5.564, "b": 5.599, "c": 6.543, "alpha": 114.47, "beta": 114.74, "gamma": 90.1}, "sites": [["Mn", "1a", 0, 0, 0], ["Ga", "1a", 0.259, 0.7622, 0.4985], ["Ga", "1a", 0.4981, 0.5199, 0.9971], ["Se", "1a", 0.1149, 0.1455, 0.726], ["Se", "1a", 0.8683, 0.4003, 0.2699], ["S", "1a", 0.387, 0.8766, 0.2546], ["S", "1a", 0.6096, 0.6309, 0.7425]], "relaxed_in": "r²SCAN", "before_relaxation": {"source": "a calculated one from the Open Quantum Materials Database", "space_group": "P1", "cell": {"a": 5.58, "b": 5.591, "c": 6.587, "alpha": 114.25, "beta": 114.66, "gamma": 90.04}, "sites": [["Mn", "1a", 0, 0, 0], ["Ga", "1a", 0.2621, 0.7649, 0.4998], ["Ga", "1a", 0.4998, 0.5261, 0.9996], ["Se", "1a", 0.1131, 0.1484, 0.7291], ["Se", "1a", 0.8701, 0.3979, 0.2705], ["S", "1a", 0.388, 0.887, 0.2563], ["S", "1a", 0.6168, 0.6321, 0.7433]]}}, "values": {"formation_energy_eV_per_atom": -0.85, "energy_above_hull_meV_per_atom": 5, "cohesive_energy_eV_per_atom": 3.69, "band_gap_eV": 2.27, "gap_is_direct": false, "least_direct_gap_eV": 2.28, "density_g_per_cm3": 4.2, "volume_Å3_per_atom": 23.52, "magnetic_order": "antiferromagnetic", "kind_of_order_is_decided_in_this_method": true, "net_moment_μB_per_formula_unit": 0.0, "dimensions_of_bonding": 3, "is_polar": true, "nearest_neighbours_Å": {"Ga–S": 2.29, "Ga–Se": 2.41, "Mn–S": 2.42}, "neighbours": {"Mn": "2 S at 2.42 Å and 2 Se at 2.54 and 2.55 Å [MnS₂Se₂ tetrahedron, angles 106 to 112°]", "Ga1 and Ga2": "2 S at 2.29 to 2.30 Å and 2 Se at 2.41 Å [GaS₂Se₂ tetrahedron, angles 104 to 116°]", "Se1 and Se2": "2 Ga at 2.41 Å and 1 Mn at 2.54 to 2.55 Å", "S1 and S2": "2 Ga at 2.29 to 2.30 Å and 1 Mn at 2.42 Å"}, "shortest_distances_of_other_pairs_Å": {"Mn–Ga": 3.76, "Ga–Ga": 3.78}, "lowest_mixture_of_other_formulas": [{"formula": "Ga2Se3", "space_group": "Cc", "share_of_atoms": 0.476, "formation_energy_eV_per_atom": -0.704, "structure_is_from": "the Materials Project"}, {"formula": "MnGa2S4", "space_group": "I-4", "share_of_atoms": 0.333, "formation_energy_eV_per_atom": -0.919, "structure_is_from": "the Materials Project"}, {"formula": "MnS", "space_group": "F-43m", "share_of_atoms": 0.191, "formation_energy_eV_per_atom": -1.12, "structure_is_from": "the Materials Project"}], "energy_above_that_mixture_meV_per_atom": 5}, "notes_on_the_results": {"notes": ["Through its 2 Se and 2 S, Mn shares corners with 8 Ga. Through its 2 Se and 2 S, each Ga shares corners with 4 Mn and 4 Ga (Ga–S/Se–Ga 108 to 111°).", "The formation energy is relative to antiferromagnetic δ-Mn (lower in r²SCAN than its usual form), α-Ga, trigonal Se and orthorhombic S₈.", "The MnS in the mixture lies 45 meV per atom below its usual form, which is in space group Fm-3m (COD 9008675).", "Another structure of this formula, one from OQMD in space group C2, lies 1 meV per atom below the crystal, which counts as a tie, and has nearly the same volume.", "Without a U, the gap in r²SCAN of a compound with moments on an open d shell can be several times too narrow."]}, "run_times": {"relaxation_and_ground_state": ["The learned potential PET-OMat, first guess at the structure, which DFT may not use (7 atoms): 10 s on 4 vCPUs (AMD EPYC).", "r²SCAN single point, 14 runs (spin-polarised): from 13 s (7 atoms, 48 k-points, light settings) to 38 s (14 atoms, 24 k-points, light settings) on 4 vCPUs (AMD EPYC), summing to 5.0 min.", "r²SCAN single point, 3 runs (spin-polarised): from 19 s (7 atoms, 294 k-points) to 32 s (14 atoms, 147 k-points) on 16 vCPUs (AMD EPYC), summing to 74 s.", "r²SCAN relaxation (7 atoms, 4×4×4 k-mesh, spin-polarised, 5 steps): 16 s on 16 vCPUs (AMD EPYC).", "r²SCAN single point with band energies, 2 runs (14 atoms, 147 k-points, spin-polarised): 34 s (bands at 29 k-points) and 79 s (bands at 131 k-points) on 16 vCPUs (AMD EPYC).", "Together these used 75 vCPU-minutes."]}}